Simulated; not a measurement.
{"property": "migration barrier of a dopant or an impurity", "host": "HfO2", "host_structure": "polar orthorhombic", "guest": "Cr", "defect": "interstitial Cr", "charge": 3, "unpaired_electrons": 3, "choice_of_charge": "A rough first look in r²SCAN tried the charges +3, +2, +1 and 0. This one was taken as the lowest of those over part of the gap. It needn't be the stable one at a given Fermi level.", "definition": "The highest point of the lowest path that was found on which the guest can travel without end in at least one direction, counted from the defect's lowest form (a form is a relaxed local minimum), at a fixed charge and spin. As for diffusion in equilibrium, the path needn't pass through that form, though a guest that starts there has to get out of it first. The guest may take a host atom's site while that atom stays beside it (within 3.3 Å for the lowest form, unless the path has a lower one, and about 4.7 Å on the way, or 0.3 Å more in the larger cell). It leaves out the energy to form the defect, and any trapping at others.", "method": "Plane-wave PAW DFT in our DFT code, on the host's r²SCAN lattice, with the supercell fixed and all atoms free. Forms were relaxed from many starts and joined by climbing-image elastic bands, in r²SCAN at 420 eV, in 96 sites with one mean-value k-point. The search then went on from its low forms and hops in 288 sites with the Γ point. In all it took 152 relaxations and 119 bands in r²SCAN. r²SCAN's barrier is from single points on the deciding structures, at 520 eV with one mean-value k-point. HSE06's adds to each of those the change from r²SCAN to HSE06 in the 96-site cell, where both relaxed the forms and the bands. HSE06 had no search of its own. The number of unpaired electrons was held, and a path on which it changes could be lower. A charged cell has a uniform background, and no correction, which would nearly cancel in a barrier. There is no zero-point, thermal, spin–orbit or added dispersion term.", "known_errors": "Against measured barriers of interstitials, r²SCAN missed 13 in covalent semiconductors, mostly silicon, by 0.11 eV on average (at worst 0.75 too low); 5 of H, Li and He in TiO₂, SnO₂ and In₂O₃ by 0.42 eV on average (at worst 1.15 too low); and 10 loosely measured ones, most in nitrides, by 0.43 eV on average (at worst 1.15 too low). HSE06 did about as well. None was of a halogen or in HfO₂, ZrO₂ or Al₂O₃, and a measured barrier can include trapping or be along a harder direction. The search can miss a lower form or path. A second one, with other random starts and twice the effort, moved 3 of 97 barriers by over 0.1 eV. VASP, on the same structures, came within 0.02 eV of 18 r²SCAN barriers of closed-shell defects in hosts with a gap, on average, and 0.11 at worst.", "migration_barrier_eV": {"r2SCAN": 3.29, "HSE06": 3.46}, "r2SCAN_barrier_is_for_travel": "along [0 0 1]", "directions": {"about": "These are r²SCAN's as relaxed, and those by extent count from form A. Directions and planes are in the conventional cell, and stand for their equivalents, which together may span more dimensions than one path does. All but the lowest had a lighter search, and so are upper bounds.", "r2SCAN_barriers_by_extent_of_travel_eV": {"along [0 0 1]": 3.29, "within the (0 1 0) plane": 3.76, "in all three dimensions": 3.98}}, "path": {"about": "Structures and energies here are r²SCAN's as relaxed, before the final single points, and energies count from form A. A letter stands for all of a form's copies by symmetry, and a hop may be taken either way. Up to five of the lowest forms are listed, with those on the path. Other atoms than those named may lie well off their sites.", "forms": {"A": {"r2SCAN_energy_eV": 0.0, "is": "Cr between the sites. Nearest to the guest are 6 O at 1.88 to 1.99 Å."}, "B": {"r2SCAN_energy_eV": 1.87, "is": "Cr 0.8 Å from a site of Hf, with a displaced Hf atom 2.6 Å from it. Nearest to the guest are 5 O at 1.85 to 2.04 Å."}, "C": {"r2SCAN_energy_eV": 1.91, "is": "Cr between the sites. Nearest to the guest are 6 O at 1.84 to 2.03 Å."}, "D": {"r2SCAN_energy_eV": 2.56, "is": "Cr 0.6 Å from a site of Hf, with a displaced Hf atom 2.6 Å from it. Nearest to the guest are 6 O at 1.87 to 2.14 Å."}, "E": {"r2SCAN_energy_eV": 2.86, "is": "Cr between the sites. Nearest to the guest are 6 O at 1.82 to 2.09 Å."}, "F": {"r2SCAN_energy_eV": 2.91, "is": "Cr between the sites. Nearest to the guest are 5 O at 1.81 to 2.04 Å."}}, "hops": [{"hop": 1, "between": ["A", "E"], "largest_moves": "Cr by 1.0 Å, O by 0.8 Å, O by 0.8 Å and O by 0.8 Å", "r2SCAN_energies_along_it_eV": [0.0, 0.22, 1.1, 2.01, 2.62, 2.97, 2.86]}, {"hop": 2, "between": ["E", "F"], "largest_moves": "O by 0.8 Å and O by 0.6 Å", "r2SCAN_energies_along_it_eV": [2.86, 2.95, 3.01, 2.95, 2.91]}, {"hop": 3, "between": ["A", "F"], "largest_moves": "Cr by 1.9 Å", "r2SCAN_energies_along_it_eV": [0.0, 0.2, 0.89, 1.81, 2.58, 3.03, 3.29, 3.05, 2.91], "is_the_highest": true, "its_moments_or_occupations_change_on_the_way": true}], "a_sequence_of_hops_that_repeats": [1, 2, 3], "at_the_highest_saddle": "Nearest to the guest are 4 O at 1.81 to 1.86 Å.", "in_HSE06": "Its value is from another path than this one, which comes close in r²SCAN."}, "r2SCAN_as_relaxed_by_sites_in_the_supercell_eV": {"96": 3.01, "288": 3.29, "96, for the larger cell's form and saddle": 3.26}, "structures": {"about": "The cells are the host's r²SCAN ones. The atoms are those within 4.5 Å of the guest, in Å from it, as r²SCAN relaxed them. The saddle needn't lie beside the lowest form.", "space_group": "Pca2_1 (29)", "conventional_cell_ang": [[5.246, 0.0, 0.0], [0.0, 5.03, 0.0], [0.0, 0.0, 5.059]], "supercell_ang": [[10.493, 0.0, 10.118], [10.493, 0.0, -10.118], [0.0, 15.091, -10.118]], "lowest_form": ["Cr 0.00 0.00 0.00", "O 1.32 0.90 -0.99", "O -1.12 -1.24 0.97", "O -0.45 -1.21 -1.44", "O -0.05 1.35 1.43", "O 1.36 -1.16 0.86", "O -1.26 1.30 -0.82", "Hf -2.59 -0.22 -0.15", "Hf 0.49 2.69 -0.24", "Hf 0.81 -0.08 2.65", "Hf 0.43 -2.77 -0.17", "Hf 0.84 -0.26 -2.86", "O 2.10 -1.53 -1.48", "Hf 3.11 -0.21 -0.17", "O 2.56 0.80 1.70", "O -2.84 0.82 1.62", "O -0.10 1.45 -3.44", "O -0.59 -1.26 3.57", "Hf -1.88 2.47 2.31", "O -0.13 -3.55 1.62", "O -1.32 -3.57 -0.93", "O -3.29 -1.63 -1.47", "Hf -1.92 -2.59 2.35", "O -0.80 3.79 1.05", "O 1.83 3.47 1.07", "O -3.63 -1.55 1.10", "Hf -1.86 2.44 -2.77", "O -0.65 3.82 -1.50", "Hf -1.84 -2.60 -2.74", "O -0.78 -1.21 -3.98", "O -4.07 0.82 -0.99", "O 3.91 1.47 -0.92", "O 2.03 3.47 -1.48", "O -1.18 1.35 3.97", "O 2.07 -1.54 3.52", "O 2.54 0.77 -3.48", "O -2.72 0.74 -3.42"], "highest_saddle": ["Cr 0.00 0.00 0.00", "O 0.97 1.23 0.90", "O -1.63 0.31 0.77", "O -0.21 -1.83 -0.20", "O -0.45 0.91 -1.56", "Hf -1.62 -0.93 -1.60", "Hf 2.03 -0.63 1.60", "O 2.04 0.28 -1.73", "Hf -1.00 2.23 1.42", "Hf 1.41 2.16 -1.25", "O 0.33 -1.56 2.39", "O 0.16 -1.66 -2.61", "O -2.69 -1.93 -0.10", "O 2.65 -2.01 0.10", "O 0.12 3.41 0.02", "O -0.45 1.11 3.19", "Hf -1.01 -3.07 1.31", "Hf 1.29 -3.04 -1.26", "O 3.50 0.37 0.63", "O -3.15 0.29 -2.00", "O -2.54 2.98 0.07", "Hf -3.66 -0.69 1.31", "O -2.36 -2.01 2.50", "O 2.28 0.35 3.33", "Hf -1.33 -0.62 3.79", "O 2.75 3.03 0.03", "O 0.77 -3.99 0.55", "Hf 3.92 -0.67 -1.22", "Hf 1.61 -0.69 -3.78", "O 0.23 3.31 -2.52", "O 2.83 -2.01 -2.48", "O 0.24 3.48 2.58", "O -2.55 -2.27 -2.69", "O -3.08 0.35 3.10", "Hf -1.02 2.05 -3.82"]}, "warnings_in_any_run_including_those_set_aside": {"cutoff_below_recommended": "The cutoff of 420 eV is below the recommended 500 eV.", "changed_orbitals": "An atom's p, d or f electrons moved to other orbitals or atoms between two SCF runs.", "changed_spin": "The magnetic moment of an atom or the cell changed by 0.3 Bohr magnetons between two SCF runs.", "neb_electronic_states": "The barrier may be based on energies from two different electronic states.", "neb_end_point": "The last end point has a residual force of 0.101 eV/Å, so the barrier from this end point is underestimated.", "barrier_in_doubt": "The path is highest at an end point, so it has no barrier, to the accuracy of force_tolerance."}, "run_times": ["a first look at one charge, with several r²SCAN relaxations side by side, in our DFT code (97 atoms): 1,195 s on 16 vCPUs (AMD EPYC).", "a stretch of the search, which is many r²SCAN relaxations and elastic bands, in our DFT code, 8 runs (97 atoms): 2,340 to 7,810 s each on 16 vCPUs (AMD EPYC).", "r²SCAN single point, in our DFT code, 4 runs (97 atoms): 35 to 73 s each on 16 vCPUs (AMD EPYC, Intel Xeon).", "a stretch of the search, which is many r²SCAN relaxations and elastic bands, in our DFT code, 4 runs (289 atoms): 2,019 to 7,171 s each on 32 vCPUs (AMD EPYC).", "r²SCAN single point, at the higher cutoff and on the finer mesh, in our DFT code, 3 runs (289 atoms): 367 to 472 s each on 16 vCPUs (AMD EPYC).", "relaxations in r²SCAN and then in HSE06, in our DFT code (97 atoms): 364 s on 16 vCPUs (AMD EPYC).", "elastic bands in r²SCAN and then in HSE06, with their ends' relaxations, in our DFT code, 2 runs (97 atoms): 1,893 to 3,041 s each on 16 vCPUs (AMD EPYC).", "HSE06 single point, in our DFT code (97 atoms): 271 s on 16 vCPUs (AMD EPYC)."]}